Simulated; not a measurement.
{"formula": "CaY2Te4", "space_group": "Imma", "property": "phonon spectrum", "method": {"name": "harmonic phonons by finite displacements in r²SCAN+rVV10", "program": "The DFT code for the forces and phonopy 4.13 for the interpolation, with our own scripts for the force constants and sums", "known_error": "In our tests of r²SCAN on insulators without moments, the highest optical frequency at Γ, without any longitudinal shift, was typically 1.3% from the measured one (91 crystals) and the entropy at 298 K 1.2% (62), with nine in ten within about 6 and 4%, but one soft polar mode was 30% too low."}, "notes": ["The force constants are from frozen waves at 5 distinct wavevectors, on a superlattice that is at least 17 Å across.", "The LO–TO splitting is from Born charges and ε∞ found by perturbation theory with r²SCAN.", "The optical frequencies at Γ are without the shift of the longitudinal modes.", "The sums over the modes are given whether or not the crystal survives to each temperature, and leave out anharmonicity and thermal expansion.", "An instability between the calculated wavevectors could be missed, as could a weak one to a uniform strain.", "The Debye temperature is that of a Debye spectrum with the same mean frequency, and can lie far from the usual one, which rests on the sound waves.", "The dispersion's lines are in the reciprocal axes of the conventional cell, and run from Γ up to the wave that doubles the primitive cell. A point with * is interpolated, which is least sure for the lowest branches, and can make a real mode imaginary. At ζ = 0 the longitudinal modes have their shift for that direction.", "Wavevectors q are in the reciprocal axes of the conventional cell.", "The values leave out spin–orbit coupling.", "The remaining notes are on the crystal's structure and ground state.", "Without spin–orbit coupling, a narrow gap in r²SCAN+rVV10 of a compound of Sb, Te, Hg or Tl can be too wide as well as too narrow.", "With spin–orbit coupling a gap in r²SCAN+rVV10 is usually too narrow, so it needn't be nearer the real one than the gap without."], "structure": {"cell": {"a": 8.799, "b": 8.852, "c": 12.258}, "sites": [["Ca", "4a", 0, 0, 0], ["Y", "4b", 0, 0, 0.5], ["Y", "4c", 0.25, 0.25, 0.25], ["Te", "8h", 0, 0.0053, 0.2528], ["Te", "8i", 0.2445, 0.25, 0.5039]], "relaxed_in": "r²SCAN+rVV10", "starting_structure": "a calculated one from the Alexandria database"}, "values": {"has_imaginary_modes": false, "highest_frequency_cm-1": 221, "optical_frequencies_at_gamma_cm-1": [50, 51, 57, 57, 61, 64, 75, 78, 81, 86, 87, 88, 92, 106, 106, 108, 110, 111, 112, 120, 123, 127, 130, 130, 133, 136, 137, 137, 137, 159, 161, 164, 169, 170, 174, 202, 202, 205, 206], "highest_longitudinal_frequency_at_gamma_cm-1": 221, "frequencies_at_zone_boundary_cm-1": {"q = (0, 0, 1)": [30, 42, 44, 44, 53, 58, 60, 62, 69, 74, 78, 81, 88, 91, 92, 95, 106, 106, 107, 108, 119, 121, 122, 123, 128, 128, 132, 139, 154, 155, 157, 161, 162, 167, 167, 170, 173, 174, 180, 181, 190, 195], "q = (0, 1/2, 1/2)": [33, 37, 53, 54, 64, 68, 69, 71, 73, 79, 83, 87, 88, 91, 92, 96, 98, 99, 99, 99, 101, 108, 110, 113, 132, 133, 134, 139, 143, 144, 149, 153, 155, 159, 166, 177, 178, 184, 185, 192, 206, 211], "q = (1/2, 1/2, 0)": [38, 38, 42, 42, 58, 58, 64, 64, 70, 70, 75, 75, 88, 88, 95, 95, 107, 107, 107, 107, 115, 115, 128, 128, 131, 131, 134, 134, 150, 150, 161, 161, 163, 163, 170, 170, 173, 173, 183, 183, 190, 190], "q = (1/2, 0, 1/2)": [41, 46, 46, 50, 60, 63, 68, 77, 78, 81, 82, 86, 87, 90, 94, 94, 97, 98, 99, 99, 106, 108, 108, 111, 132, 134, 136, 142, 142, 147, 149, 155, 160, 164, 167, 173, 175, 180, 189, 189, 199, 217]}, "dispersion_cm-1": {"(ζ, 0, 0)": {"ζ = 0": [0, 0, 0, 50, 51, 57, 57, 61, 64, 75, 78, 81, 86, 87, 88, 92, 106, 106, 108, 110, 111, 112, 120, 123, 127, 130, 133, 136, 137, 137, 137, 143, 161, 164, 169, 170, 174, 195, 202, 202, 206, 215], "ζ = 1/2*": [34, 41, 46, 49, 57, 60, 62, 70, 72, 81, 81, 81, 87, 89, 92, 93, 96, 100, 101, 101, 108, 109, 125, 126, 130, 132, 133, 141, 141, 143, 154, 159, 160, 167, 167, 168, 172, 185, 187, 189, 196, 207], "ζ = 1": [30, 42, 44, 44, 53, 58, 60, 62, 69, 74, 78, 81, 88, 91, 92, 95, 106, 106, 107, 108, 119, 121, 122, 123, 128, 128, 132, 139, 154, 155, 157, 161, 162, 167, 167, 170, 173, 174, 180, 181, 190, 195]}, "(0, ζ, 0)": {"ζ = 0": [0, 0, 0, 50, 51, 57, 58, 61, 64, 75, 78, 81, 86, 87, 88, 92, 106, 106, 108, 110, 111, 112, 123, 126, 127, 131, 133, 136, 136, 137, 137, 137, 159, 164, 169, 169, 174, 198, 202, 205, 206, 207], "ζ = 1/2*": [32, 36, 41, 54, 58, 60, 69, 70, 72, 73, 83, 87, 87, 88, 91, 92, 98, 98, 99, 100, 109, 111, 124, 125, 131, 135, 138, 139, 140, 143, 144, 153, 154, 156, 171, 174, 175, 185, 190, 196, 197, 201], "ζ = 1": [30, 42, 44, 44, 53, 58, 60, 62, 69, 74, 78, 81, 88, 91, 92, 95, 106, 106, 107, 108, 119, 121, 122, 123, 128, 128, 132, 139, 154, 155, 157, 161, 162, 167, 167, 170, 173, 174, 180, 181, 190, 195]}, "(0, 0, ζ)": {"ζ = 0": [0, 0, 0, 50, 51, 57, 57, 61, 64, 76, 78, 81, 86, 87, 88, 92, 106, 106, 108, 110, 111, 112, 120, 123, 130, 131, 133, 133, 137, 137, 137, 144, 159, 161, 164, 169, 170, 197, 202, 205, 206, 221], "ζ = 1/2*": [28, 30, 48, 49, 52, 54, 60, 69, 74, 76, 83, 86, 87, 89, 91, 96, 96, 105, 106, 107, 109, 110, 122, 124, 125, 126, 132, 138, 143, 145, 146, 153, 160, 162, 164, 170, 172, 191, 196, 200, 200, 212], "ζ = 1": [30, 42, 44, 44, 53, 58, 60, 62, 69, 74, 78, 81, 88, 91, 92, 95, 106, 106, 107, 108, 119, 121, 122, 123, 128, 128, 132, 139, 154, 155, 157, 161, 162, 167, 167, 170, 173, 174, 180, 181, 190, 195]}}, "density_of_states": {"bin_width_cm-1": 20, "percent_of_modes": [0, 3, 10, 12, 16, 14, 12, 11, 11, 9, 3, 0]}, "mean_frequency_cm-1": 116, "mean_frequency_by_element_cm-1": {"Ca": 162, "Y": 131, "Te": 98}, "debye_temperature_of_the_mean_frequency_K": 223, "widest_gap_cm-1": 0, "zero_point_energy_meV_per_atom": 21.7, "vibrational_free_energy_meV_per_atom": {"50 K": 21, "100 K": 14, "200 K": -12, "298 K": -51, "600 K": -212, "1000 K": -487}, "vibrational_entropy_J_per_K_mol_atoms": {"50 K": 6.6, "100 K": 17.5, "200 K": 32.6, "298 K": 42.1, "600 K": 59.3, "1000 K": 72.0}, "isochoric_heat_capacity_J_per_K_mol_atoms": {"50 K": 11.5, "100 K": 19.5, "200 K": 23.3, "298 K": 24.2, "600 K": 24.8, "1000 K": 24.9}, "isochoric_specific_heat_at_298_K_J_per_g_K": 0.233, "mean_on_site_force_constant_N_per_m": {"Ca": 66, "Y": 101, "Te": 82}, "rms_displacement_along_one_axis_at_298_K_Å": {"Ca": 0.109, "Y": 0.103, "Te": 0.104}, "rms_displacement_along_one_axis_at_0_K_Å": {"Ca": 0.054, "Y": 0.043, "Te": 0.04}, "rms_displacement_by_axis_at_298_K_Å": {"Ca": {"a": 0.105, "b": 0.111, "c": 0.11}, "Y": {"a": 0.099, "b": 0.108, "c": 0.102}, "Te": {"a": 0.103, "b": 0.104, "c": 0.104}}}, "ground_state": {"method": "r²SCAN+rVV10", "program": "dft", "energy_above_hull_meV_per_atom": 14, "magnetic_order": "none"}, "notes_on_the_results": {"notes": ["The zone's boundary is listed only where a wave doubles the cell. The softest mode there has 64% of its kinetic energy on Te, 24% on Y and 11% on Ca.", "The spectrum has no gap wider than 6 cm⁻¹."]}, "run_times": {"this_property": ["r²SCAN+rVV10 single point, 66 runs: from 8 s (14 atoms, 128 k-points) to 3.0 min (28 atoms, 64 k-points) on 16 vCPUs, summing to 71 min.", "r²SCAN DFPT permittivity and Born charges with their ground state (14 atoms, 48 k-points, 5×5×5 k-mesh for the density and further k-points of its own for the field's response): 68 s on 16 vCPUs (AMD EPYC).", "phonopy, phonon spectrum and thermal properties from given force constants (14 atoms): 3 s on 4 vCPUs (AMD EPYC).", "phonopy, phonon density of states from given force constants (14 atoms): 2 s on 4 vCPUs (AMD EPYC).", "phonopy, phonon dispersion from given force constants (14 atoms): 1 s on 4 vCPUs (AMD EPYC).", "Together these used 19 vCPU-hours."]}}